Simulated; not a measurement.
{"formula": "Sb2TeSe2", "space_group": "R3m", "property": "Mössbauer parameters", "of": {"nucleus": "121Sb"}, "method": {"name": "r²SCAN+rVV10", "program": "dft", "known_error": "In our tests its isomer shifts missed 16 measured ones by 0.5 mm/s on average, and its quadrupole couplings missed 83 measured ones of various elements, three of them Sb's, by 10% in the median."}, "notes": ["The parameters are for atoms at rest. The coupling is eQVzz, for a tabulated quadrupole moment Q of −543 mb (Stone, IAEA, INDC(NDS)-0833, 2021). A site's number counts its element's sites in the structure's order.", "The isomer shift is against InSb, from the density at the nucleus by a straight line that is fitted to measured shifts. In our tests that line put InSb itself at +0.47 mm/s, and not at zero. How well it ranks similar crystals hasn't been tested.", "Spin–orbit coupling is left out, which can move the gradients at and beside Sb and Te. In our tests it moved some heavy elements' by next to nothing, and Bi's in Bi₂Se₃ by over half.", "The remaining notes are on the crystal's structure and ground state.", "The ground state's two gaps alone don't show whether spin–orbit coupling has inverted the bands.", "Without spin–orbit coupling, a narrow gap in r²SCAN+rVV10 of a compound of Sb, Te, Hg or Tl can be too wide as well as too narrow.", "With spin–orbit coupling a gap in r²SCAN+rVV10 is usually too narrow, unless the bands are inverted, so it needn't be nearer the real one than the gap without."], "caution": "The crystal's structure or ground state is in some doubt; see the notes after the results.", "structure": {"cell": {"a": 4.116, "c": 29.681}, "sites": [["Sb", "3a", 0, 0, 0], ["Sb", "3a", 0, 0, 0.2097], ["Te", "3a", 0, 0, 0.3928], ["Se", "3a", 0, 0, 0.6041], ["Se", "3a", 0, 0, 0.8258]], "relaxed_in": "r²SCAN+rVV10", "starting_structure": "a calculated one from the Materials Project"}, "values": {"sites": {"Sb1": {"isomer_shift_mm_per_s": -6.39, "quadrupole_coupling_mm_per_s": -0.09, "Vzz_1e21_V_per_m2": 0.2, "asymmetry": 0, "Vzz_axis": "along c"}, "Sb2": {"isomer_shift_mm_per_s": -7.33, "quadrupole_coupling_mm_per_s": 0.55, "Vzz_1e21_V_per_m2": -1.26, "asymmetry": 0, "Vzz_axis": "along c"}}, "mean_isomer_shift_mm_per_s": -6.86}, "ground_state": {"method": "r²SCAN+rVV10", "program": "dft", "energy_above_hull_meV_per_atom": 9, "magnetic_order": "none"}, "notes_on_the_results": {"notes": ["By Löwdin's projections, Sb1's valence shell holds 1.92 s and 2.68 p electrons, of which the p orbital along the axis of Vzz holds 0.89 electrons, and the two across it 0.89 each on average; Sb2's valence shell holds 1.94 s and 2.47 p electrons, of which the p orbital along the axis of Vzz holds 0.83 electrons, and the two across it 0.82 each on average. These counts move charge from anions to cations, so they compare only between sites with like neighbours, and to about 0.03 electron. So small an imbalance says little about the gradient. In a few test crystals an s electron was worth about −19 mm/s of shift, and a p electron +1.", "The remaining notes are on the crystal's structure and ground state.", "Learned potentials relaxed some other structures of this formula and put them higher, and DFT didn't calculate them, so one may still be lower."]}, "run_times": {"this_property": ["r²SCAN+rVV10 single point with electric field gradients (5 atoms, 338 k-points): 20 s on 4 vCPUs (Intel Xeon).", "r²SCAN+rVV10 single point (5 atoms, 338 k-points): 16 s on 4 vCPUs (AMD EPYC).", "Together these used 2.4 vCPU-minutes."]}}